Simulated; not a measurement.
{"formula": "CaSiO3", "space_group": "C2/c", "property": "point defect", "of": {"defect": "Dy on Ca's site", "site": ["Ca", "4e", 0, 0.0045, 0.25]}, "method": {"name": "r²SCAN supercell at one k-point, searched from several starting structures in PBEsol, corrected for its size, and set against HSE06's band edges, with the 4f electrons of Dy held in the core, as many as Dy³⁺ has", "program": "VASP 6.6.1, with our DFT code for the band edges and the permittivity, and pydefect 0.10.1 for the correction", "known_error": "This sort of defect wasn't checked systematically, but donors' levels deeper than 0.1 eV were 0.4 eV from measured ones on average, and anion vacancies' 0.6 eV; any level at which the 4f shell of Dy gains or loses an electron is missing, and so is any charge that needs one; formation energies were 0.5 eV off for Schottky and Frenkel pairs, nearly all in halides, and a like calculation of neutral oxygen vacancies was 0.8 eV off."}, "notes": ["This Dy has its usual valence at a charge of +1, so at −1 the last electrons may be trapped on the host's atoms beside it. Only the nearest neighbours are listed, so longer bonds may be left out. HSE06 often makes so wide a gap too narrow, by a few tenths of an eV or, in the widest, by over 2 eV, so levels may lie further from one edge or both than is given, and one just inside the true gap may be missed. The edges' error also passes into the formation energies of charged states, and of those with a shallow or localised carrier.", "The remaining notes are on the crystal's structure and ground state.", "A real form can lie above another if it is made at high pressure or temperature. DFT can also misrank two forms, as r²SCAN puts rutile above anatase, and hcp Co above bcc.", "The gap in r²SCAN is typically 20 to 30% too narrow, by our tests."], "caution": "The crystal's structure or ground state is in some doubt; see the notes after the results.", "structure": {"cell": {"a": 6.826, "b": 11.846, "c": 19.59, "beta": 90.65}, "sites": [["Ca", "4a", 0, 0, 0], ["Ca", "4e", 0, 0.0045, 0.25], ["Ca", "4e", 0, 0.3288, 0.25], ["Ca", "4e", 0, 0.6578, 0.25], ["Ca", "8f", 0.0111, 0.3355, 0.5004], ["Si", "8f", 0.0933, 0.1703, 0.6279], ["Si", "8f", 0.2016, 0.2027, 0.1222], ["Si", "8f", 0.2066, 0.4615, 0.1249], ["O", "8f", 0.0517, 0.0574, 0.8739], ["O", "8f", 0.0561, 0.2815, 0.8748], ["O", "8f", 0.1096, 0.3327, 0.1237], ["O", "8f", 0.1452, 0.1491, 0.1936], ["O", "8f", 0.1523, 0.1546, 0.0479], ["O", "8f", 0.1547, 0.4876, 0.6974], ["O", "8f", 0.1581, 0.4849, 0.5524], ["O", "8f", 0.1911, 0.1721, 0.7022], ["O", "8f", 0.2009, 0.1703, 0.5565]], "relaxed_in": "r²SCAN", "starting_structure": "a measured one from the Crystallography Open Database"}, "values": {"host_band_gap_eV": 6.54, "stable_charges": [1, -1], "transition_levels": [{"charges": "+1/-1", "above_valence_band_eV": 6.03, "below_conduction_band_eV": 0.51}], "formation_energy_with_fermi_level_at_valence_band_top_eV": {"+1": -4.21, "-1": 7.85}, "formation_energy_with_fermi_level_in_mid_gap_eV": -0.94, "growth_for_these_energies": {"favours_the_defect": "most", "chemical_potentials_from_elements_at_0_K_eV": {"Dy": -3.21, "Ca": -2.46}, "in_equilibrium_with": ["elemental Si", "solid Ca₃Si₂O₇ from the Materials Project", "solid Dy₂Si₂O₇ from the Materials Project"]}}, "ground_state": {"method": "r²SCAN", "program": "our DFT code", "energy_above_hull_meV_per_atom": 17, "magnetic_order": "none"}, "notes_on_the_results": {"notes": ["Charges from +1 to −1 were calculated, in a supercell of 180 atoms whose images lie 11.8 Å apart. There, at one mean-value k-point, away from Γ, VASP relaxed 13 defect structures with PBEsol, and then, with r²SCAN, the best at each charge that the defect held. A relaxation stops, often at its first step in the second functional, once it is predicted to gain under 4 meV more in the first or 8 meV in the second, and that gain is counted. One that runs out of steps may have up to 50 meV left. The size correction (after Kumagai and Oba) uses a static permittivity of 7.6 to 10.1 by axis. Of three sites it is on the one that is lowest at a charge of +1, by 0.07 and 0.21 eV in PBEsol. Its other charges were started only there, and on another site its levels may differ. Of the five sites that Ca has, only three were calculated.", "Aligned by the mean electrostatic potential, HSE06's valence-band top lies 0.79 eV below r²SCAN's, and its conduction-band bottom 0.30 eV above r²SCAN's, whose gap is 5.45 eV with the supercell's settings. Unless it is said below, a deep level stays put while those edges move, so its depth changes by that edge's shift.", "The level (+1/−1) takes more than one electron at once (negative U), and there the charge 0 lies 0.23 eV higher with its electron self-trapped (and its self-interaction taken out).", "At a charge of +1, it has 8 O at 2.17 to 2.54 Å, where Ca had 8 O at 2.27 to 2.64 Å. At a charge of −1, it has 8 O at 2.13 to 2.66 Å, where Ca had 8 O at 2.27 to 2.64 Å, and one O atom has moved 0.8 Å off its site.", "The following capture's numbers are only for information, and aren't settled, since one of its two states is never stable. At a charge of 0 the defect can capture a hole from the valence-band top, which frees 6.25 eV. The atoms then move, by 4.3 amu^½ Å in mass-weighted distance, and give 3.73 eV to phonons, so the emission peaks at 2.52 eV. Of that relaxation, 0.34 eV is the correction for the cell's size, mostly for the ions' polarisation beyond it. The motion and its forces are only those within the cell. By the forces that set off that motion, the phonons' mean energy is 61 meV, and so the Huang–Rhys factor is 61. That makes the band 1.13 eV wide at half its height in the cold, and 1.24 eV at 300 K. The two states' parabolas cross 0.42 eV up, which is the classical barrier to capture without light. Any error in HSE06's gap passes into these energies. This capture is at the level (+1/0), 6.25 eV above the valence-band top and 0.28 eV below the conduction-band bottom. That isn't among the levels above, since the state at a charge of 0 misses being stable by 0.23 eV where it comes nearest. In that state the electron traps itself. 32% of its orbital is on one O, with 28% in all on two more O and 23% in all on two Si nearby. The first O's 2 bonds to Si, of 1.67 Å, lengthen by 0.11 Å, its bond to Dy, of 2.54 Å, shortens by 0.17 Å, and its bond to Ca, of 2.64 Å, shortens by 0.16 Å. The O moves 0.57 Å relative to those neighbours.", "The 4f electrons of Dy are held in the core, so any band edge, level or trapping that they would bring is left out. At a charge of −1 the extra electrons spread widely from each of the search's usual starting structures that settled in PBEsol, whose conduction band lies too low. So four distorted starting structures were relaxed again at a k-point where that band lies 0.48 eV higher. The lowest structure that kept those electrons localised was relaxed in r²SCAN at the usual k-point, and kept them there too.", "With the Fermi level at the valence-band top, the formation energy is 2.04 eV at a charge of 0. By these runs that charge is never stable.", "O₂ is taken as no richer than at 1000 K and 1 bar, and all else is at 0 K. With the Fermi level less than 4.21 eV above the valence-band top its energy is below zero, so it would form until it had pushed the Fermi level back.", "The remaining notes are on the crystal's structure and ground state.", "The crystal lies 17 meV per atom above another structure of this formula, a measured one (COD 9005777) in space group P-1."]}, "run_times": {"this_property": ["Our DFT code, r²SCAN single point (60 atoms, 12 k-points): 9 s on 16 vCPUs (AMD EPYC).", "Our DFT code, HSE06 single point (60 atoms, 9 k-points): 1.7 min on 32 vCPUs (AMD EPYC).", "Our DFT code, r²SCAN single point with band energies (60 atoms, 30 k-points, bands at 4 k-points): 29 s on 16 vCPUs (AMD EPYC).", "Our DFT code, r²SCAN DFPT Γ-point phonons, permittivity and Born charges with their ground state (60 atoms, 12 k-points, further k-points of its own for the field's response): 4.5 min on 16 vCPUs (AMD EPYC).", "pydefect, finite-size charge corrections, 19 runs: 2 to 5 s each on 4 vCPUs (AMD EPYC), summing to 68 s.", "Its runs, timed or not, include those on the perfect crystal, and any on an element, but not those behind its hull of competing phases."]}}